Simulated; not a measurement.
{"formula": "CeCrZrO6", "space_group": "P4_2nm", "property": "orbital make-up of the electronic states", "method": {"name": "r²SCAN+U (U = 1 eV on Ce and 1 eV on Cr), with Löwdin's projections of the states", "program": "dft", "known_error": "We haven't tested it with a U on an f shell, and without a U another choice of orbitals often changes a share by 10 to 60% of itself, and typically moves a centre by 0.1 eV, or by 0.3 for an early metal's d and 0.7 for a metal's p."}, "notes": ["The DFT code projects the states on free atoms' orbitals, made orthogonal by Löwdin's method, and our own script averages over energy, so counts and shares are approximate.", "A shell's centre is the mean energy of the middle 80% of its filled states, over all its element's atoms, and its marks are the means around their 10% and 90% points. Its count includes its share of the bonds, so a formally empty shell has one too.", "What a shell has below the lowest energy that is counted, as in the 2s bands of N, O and F, is left out, so its count can be short.", "Energies are from the valence-band top, and states are counted down to −12 eV. A shell may have gaps between its marks, so its centre is a mean and needn't be a level. Weight in a distant band can pull a mark far out, and the centre too.", "The U lowers the filled states of the shell that it acts on and raises the empty ones, so these figures depend on its size.", "The shares of the highest filled and the lowest empty state are means over any states that are degenerate with them. Those within 0.3 eV can differ, since a flatter band nearby can outweigh that state.", "The rest of the states lies in shells that aren't named, such as most elements' outer s, or in no orbital, as between the atoms. Most metals' empty p shells aren't projected on, so their neighbours' counts and shares take in part of that weight.", "The d shell of Ce is wide enough to take in part of the neighbours' states, so its weight in the filled states can be too high.", "These states are calculated without spin–orbit coupling, which would split Ce 4f.", "The remaining notes are on the crystal's structure and ground state.", "r²SCAN+U can choose the wrong magnetic order, or give one to a crystal that really has none."], "caution": "The crystal's structure or ground state is in some doubt; see the notes after the results.", "values": {"filled_shells": {"Ce 5d": {"electrons_per_atom": 1.4, "centre_eV": -3.34, "lower_mark_eV": -4.7, "upper_mark_eV": -1.3}, "Ce 4f": {"electrons_per_atom": 0.9, "centre_eV": -1.59, "lower_mark_eV": -3.4, "upper_mark_eV": -0.4}, "Cr 3d": {"electrons_per_atom": 3.9, "centre_eV": -2.88, "lower_mark_eV": -4.6, "upper_mark_eV": -0.3}, "Zr 4d": {"electrons_per_atom": 1.7, "centre_eV": -3.35, "lower_mark_eV": -4.7, "upper_mark_eV": -1.4}, "O 2p": {"electrons_per_atom": 4.8, "centre_eV": -2.5, "lower_mark_eV": -4.4, "upper_mark_eV": -0.7}}, "shares_within_0.3_eV_of_the_valence_band_top_percent": {"O 2p": 53, "Cr 3d": 35, "Ce 4f": 5, "Zr 4d": 2, "Ce 5d": 1, "the rest": 4}, "shares_within_0.3_eV_of_the_conduction_band_bottom_percent": {"Cr 3d": 57, "O 2p": 30, "Ce 4f": 4, "Ce 5d": 3, "Zr 4d": 2, "the rest": 3}, "shares_of_the_highest_filled_state_percent": {"O 2p": 47, "Cr 3d": 38, "Ce 4f": 6, "Zr 4d": 3, "Ce 5d": 1, "the rest": 3}, "shares_of_the_lowest_empty_state_percent": {"Cr 3d": 57, "O 2p": 31, "Zr 4d": 4, "Ce 4f": 3, "Ce 5d": 2, "the rest": 3}, "other_spins_edge_below_the_valence_band_top_eV": 0.21, "other_spins_edge_above_the_conduction_band_bottom_eV": 1.37, "top_and_bottom_have_opposite_spins": false}, "structure": {"cell": {"a": 4.8, "c": 9.802}, "sites": [["Ce", "2a", 0, 0, 0], ["Cr", "2a", 0, 0, 0.3284], ["Zr", "2a", 0, 0, 0.6616], ["O", "4c", 0.1794, 0.1794, 0.4862], ["O", "4c", 0.1962, 0.1962, 0.1839], ["O", "4c", 0.2203, 0.2203, 0.8183]], "relaxed_in": "r²SCAN+U (U = 1 eV on Ce and 1 eV on Cr)", "starting_structure": "a calculated one from the Alexandria database"}, "ground_state": {"method": "r²SCAN+U", "program": "dft", "energy_above_hull_meV_per_atom": 199, "magnetic_order": "ferromagnetic"}, "notes_on_the_results": {"notes": ["The remaining notes are on the crystal's structure and ground state.", "The electrons with a U may settle in several states, and this is the lowest that a search found in this cell.", "In our tests on oxides of tetravalent or pentavalent Cr, so narrow a gap in r²SCAN with a U was typically a quarter of HSE06's. So it may be several times too narrow, though the only one that we could set against measurement was too wide."]}, "run_times": {"this_property": ["r²SCAN+U single point with density of states (18 atoms, 108 k-points, 864-point k-mesh for the density of states, spin-polarised): 45 s on 16 vCPUs (AMD EPYC)."]}}